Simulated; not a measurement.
{"material": "amorphous Hf₅₃Ta₂₅Si₂₂ oxide", "family": "amorphous high-κ oxides", "design": {"base": "Hf", "second": "Si", "second_percent": 22, "third": "Ta", "third_percent": 25, "fourth": null, "fourth_percent": 0, "nitrogen": 0}, "nominal_atomic_percent": {"Hf": 16.96, "O": 68.0, "Si": 7.04, "Ta": 8.0}, "method": "One cell of this glass, which learned potentials quenched from the melt and DFT then relaxed. One cell's values scatter about the glass's. Springs kept the hot anions from pairing. So fast a quench leaves more disorder than a real glass has, and the composition may really crystallise or unmix. VASP then calculated the cells in r²SCAN+rVV10 at one k-point, without spin. A learned potential proposes how the ions follow a strain or a field, and directions in which it slides are pinned. That can leave one cell's modulus a fifth too high. The moduli are Voigt's averages, an upper bound. Neighbours are counted within 1.32 times the cation's usual distance to its three nearest anions, and their means are over the cations. The mean bond length averages each kind of bond's median. The formation energy is from the elements' crystals and molecules, with no correction. The electrons' responses are plain r²SCAN's. The spectrum is of independent electrons on a finer mesh, with the empty bands raised by HSE06's shift. Tauc's line is fitted where α is 30,000 to 200,000 per cm, and no gap is given where it ends well below the cells' lowest transitions. The index is at 633 nm, from ε∞ in a finite field, with that spectrum's dispersion.", "check_against_measurements": {"summary": "Against measurements on dense films and bulk glasses of oxides and oxynitrides, this method's mean error, and its root-mean-square error in a change, were: density 1% low and 5% (45 cases); Young's modulus 18% low and 21% (29 cases); index 1% high and 3% (34 cases); dielectric constant κ 3% low and 37% (76 cases); Tauc gap 13% low and 23% (31 cases, and 1 with no value). Over amorphous materials of all sorts, they were 1% high and 2% for 50 bond lengths, and 1% high and 13% for 53 coordination numbers. No formation energy or thermal conductivity was compared.", "properties": {"density": {"bar": "met", "least_change_taken_as_resolved": "12%"}, "Young's modulus": {"bar": "missed, with an error in a change of 21% (23% among films), against a bar of 11% and 64% for predicting no change", "least_change_taken_as_resolved": "26%"}, "refractive index": {"bar": "missed, with an error in a change of 4.1% among films, against a bar of 3.5% and 19% for predicting no change", "least_change_taken_as_resolved": "7%"}, "dielectric constant κ": {"bar": "missed, with an error in a change of 37% (45% among films), against a bar of 15% and 90% for predicting no change", "least_change_taken_as_resolved": "57%"}, "Tauc gap": {"bar": "missed, with an error in a change of 23%, against a bar of 9% and 39% for predicting no change", "least_change_taken_as_resolved": "26%"}, "mean bond length": {"bar": "missed, with an error in a change of 2.7% among films, against a bar of 2% and 22% for predicting no change", "least_change_taken_as_resolved": "4%"}, "mean coordination number": {"bar": "missed, with an error in a change of 13% (15% among films), against a bar of 10% and 69% for predicting no change", "least_change_taken_as_resolved": "17%"}}}, "atoms_in_the_cell": {"Hf": 17, "O": 68, "Si": 7, "Ta": 8}, "density_g_per_cm3": 7.656, "youngs_modulus_gpa": 111.327, "mean_coordination": 5.719, "mean_bond_length_angstrom": 1.995, "formation_energy_ev_per_atom": -3.355, "static_dielectric_constant": 15.398, "refractive_index": 1.999, "tauc_gap_ev": 4.858, "bulk_modulus_gpa": 92.339, "shear_modulus_gpa": 42.849, "electronic_dielectric_constant": 3.877, "hse06_gap_between_levels_at_gamma_ev": 4.799, "failures": [], "structure_from_the_learned_potential": {"cubic_cell_side_angstrom": 10.83, "positions_angstrom": {"Hf": [[7.666, 9.164, 6.104], [6.19, 7.828, 3.181], [2.721, 10.552, 9.794], [0.778, 6.637, 3.764], [7.583, 7.466, 9.019], [6.853, 9.955, 0.45], [10.2, 0.41, 6.347], [4.882, 0.114, 4.092], [7.875, 2.119, 0.347], [2.156, 9.791, 5.699], [4.569, 1.498, 0.909], [7.255, 1.23, 7.882], [3.255, 3.348, 3.82], [4.356, 8.103, 0.149], [9.512, 9.842, 2.971], [1.796, 9.346, 2.185], [5.291, 4.516, 6.748]], "O": [[4.639, 7.057, 4.201], [10.239, 5.93, 5.292], [6.346, 8.441, 7.605], [6.161, 9.431, 4.455], [2.22, 7.294, 2.32], [6.378, 10.699, 6.643], [4.23, 1.731, 2.907], [4.715, 10.556, 10.83], [0.374, 6.598, 7.573], [4.612, 3.677, 8.425], [9.22, 6.747, 10.155], [10.601, 9.037, 1.137], [7.854, 9.069, 2.076], [6.95, 5.417, 5.828], [4.467, 4.381, 2.566], [4.201, 8.994, 9.07], [7.45, 3.221, 2.254], [7.0, 3.221, 7.192], [7.887, 7.665, 4.622], [4.946, 1.043, 8.118], [5.733, 3.196, 0.387], [2.107, 7.368, 5.187], [9.33, 4.655, 7.464], [3.174, 6.443, 10.753], [3.02, 9.824, 3.722], [6.307, 1.549, 4.425], [6.482, 0.901, 1.448], [4.294, 3.465, 5.454], [8.923, 7.895, 7.372], [0.325, 8.581, 3.579], [8.897, 0.977, 3.041], [5.243, 9.025, 1.849], [3.344, 1.782, 9.968], [3.954, 0.166, 5.785], [9.136, 9.988, 4.948], [3.973, 8.574, 6.241], [2.568, 3.951, 0.895], [9.697, 6.262, 2.72], [8.681, 10.608, 7.594], [6.999, 0.792, 9.798], [6.277, 8.057, 10.416], [10.794, 1.828, 7.616], [1.057, 0.484, 5.343], [8.753, 3.938, 4.289], [6.965, 5.79, 3.147], [0.5, 2.185, 1.052], [2.099, 5.055, 3.398], [8.719, 1.698, 5.793], [0.97, 3.673, 9.176], [7.109, 5.488, 8.569], [0.774, 0.166, 9.944], [0.555, 5.607, 0.736], [5.019, 6.462, 1.52], [2.574, 2.311, 7.548], [10.816, 8.634, 9.134], [0.459, 0.077, 2.633], [9.585, 3.882, 0.48], [7.462, 5.489, 0.63], [9.05, 0.49, 0.448], [8.335, 9.249, 9.943], [0.922, 4.153, 6.624], [1.646, 2.297, 3.406], [8.213, 2.966, 9.279], [2.518, 9.045, 0.31], [2.693, 10.305, 7.752], [0.327, 9.199, 6.65], [2.537, 0.577, 1.38], [4.035, 6.016, 6.587]], "Si": [[3.898, 2.259, 8.488], [7.954, 4.154, 8.181], [10.638, 5.315, 6.782], [3.706, 7.134, 5.505], [1.099, 2.925, 7.704], [1.313, 1.358, 2.172], [10.55, 8.087, 7.665]], "Ta": [[8.01, 2.162, 4.109], [3.157, 5.712, 1.63], [6.231, 4.563, 1.684], [0.808, 3.806, 0.18], [9.396, 5.761, 0.854], [4.725, 9.867, 7.445], [10.133, 9.899, 10.4], [8.24, 5.729, 4.586]]}}, "structure_relaxed_by_dft": {"cubic_cell_side_angstrom": 10.774, "positions_angstrom": {"Hf": [[7.631, 9.103, 6.058], [6.165, 7.784, 3.143], [2.684, 10.499, 9.728], [0.774, 6.6, 3.731], [7.529, 7.421, 8.967], [6.794, 9.901, 0.442], [10.15, 0.397, 6.323], [4.853, 0.102, 4.054], [7.823, 2.095, 0.372], [2.131, 9.726, 5.648], [4.512, 1.519, 0.897], [7.228, 1.224, 7.829], [3.246, 3.329, 3.831], [4.299, 8.051, 0.126], [9.451, 9.764, 2.953], [1.787, 9.306, 2.166], [5.295, 4.543, 6.758]], "O": [[4.626, 6.984, 4.186], [10.204, 5.921, 5.274], [6.308, 8.391, 7.557], [6.127, 9.361, 4.433], [2.221, 7.264, 2.306], [6.36, 10.647, 6.591], [4.195, 1.728, 2.898], [4.658, 10.513, 10.771], [0.415, 6.549, 7.556], [4.602, 3.686, 8.422], [9.223, 6.692, 10.009], [10.522, 8.907, 1.141], [7.781, 8.98, 2.061], [6.945, 5.44, 5.829], [4.441, 4.357, 2.555], [4.155, 8.953, 9.015], [7.422, 3.218, 2.235], [6.976, 3.204, 7.143], [7.889, 7.646, 4.56], [4.943, 1.055, 8.068], [5.732, 3.186, 0.364], [2.093, 7.319, 5.163], [9.306, 4.63, 7.456], [3.153, 6.369, 10.668], [3.011, 9.775, 3.693], [6.26, 1.554, 4.406], [6.414, 0.895, 1.455], [4.324, 3.491, 5.443], [8.884, 7.827, 7.327], [0.344, 8.561, 3.593], [8.846, 0.961, 3.036], [5.174, 8.978, 1.841], [3.308, 1.784, 9.898], [3.934, 0.184, 5.749], [9.089, 9.949, 4.924], [3.961, 8.547, 6.176], [2.564, 3.857, 0.922], [9.636, 6.258, 2.726], [8.649, 10.523, 7.579], [6.972, 0.773, 9.757], [6.221, 8.009, 10.35], [10.733, 1.818, 7.597], [1.048, 0.489, 5.295], [8.745, 3.915, 4.298], [6.908, 5.729, 3.152], [0.429, 2.177, 1.054], [2.083, 5.024, 3.392], [8.639, 1.67, 5.798], [1.014, 3.678, 9.102], [7.044, 5.44, 8.526], [0.741, 0.194, 9.929], [0.611, 5.576, 0.794], [4.995, 6.412, 1.495], [2.583, 2.299, 7.465], [0.021, 8.603, 9.086], [0.43, 0.066, 2.593], [9.54, 3.915, 0.456], [7.45, 5.544, 0.645], [8.96, 0.422, 0.513], [8.283, 9.172, 9.891], [0.927, 4.114, 6.542], [1.616, 2.301, 3.398], [8.173, 2.937, 9.25], [2.47, 8.988, 0.289], [2.656, 10.264, 7.696], [0.322, 9.135, 6.598], [2.508, 0.593, 1.364], [4.007, 6.018, 6.623]], "Si": [[3.887, 2.267, 8.431], [7.924, 4.123, 8.15], [10.604, 5.284, 6.749], [3.689, 7.088, 5.487], [1.108, 2.907, 7.644], [1.275, 1.366, 2.162], [10.507, 8.026, 7.63]], "Ta": [[7.965, 2.158, 4.093], [3.111, 5.653, 1.612], [6.193, 4.576, 1.654], [0.801, 3.775, 0.166], [9.378, 5.793, 0.826], [4.704, 9.831, 7.385], [10.071, 9.83, 10.364], [8.229, 5.715, 4.555]]}}, "run_times": ["melt and quench on the learned potential PET-MAD-S 1.6, 6 runs (100 atoms): 3,457 to 8,215 s each on 4 vCPUs (AMD EPYC, Intel Xeon).", "r²SCAN+rVV10 relaxation in VASP, 6 runs (100 atoms): 339 to 1,239 s each on 16 vCPUs (AMD EPYC, Intel Xeon).", "r²SCAN response to a field in VASP, 4 runs (100 atoms): 1,122 to 2,205 s each on 16 vCPUs (AMD EPYC, Intel Xeon).", "r²SCAN+rVV10 force constants in VASP, 4 runs (100 atoms): 500 to 750 s each on 16 vCPUs (AMD EPYC, Intel Xeon).", "r²SCAN+rVV10 elastic constants in VASP, 6 runs (100 atoms): 947 to 1,450 s each on 16 vCPUs (AMD EPYC, Intel Xeon).", "HSE06 levels in VASP, 4 runs (100 atoms): 115 to 395 s each on 16 vCPUs (AMD EPYC, Intel Xeon).", "r²SCAN optical spectrum in VASP, 4 runs (100 atoms): 508 to 779 s each on 16 vCPUs (AMD EPYC)."]}